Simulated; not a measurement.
{"formula": "Ca3GaP3", "space_group": "Pnma", "property": "band gap under pressure", "method": {"name": "r²SCAN, from cells of slightly less and more volume with the shape and atoms relaxed, at 0 K", "program": "dft", "known_error": "In our tests of r²SCAN on nine mostly stiff crystals without moments, the gap's dE/d ln V was on average 1.0 eV from the measured one and its dE/dP 7 meV per GPa, though a soft crystal's error per GPa can be many times that."}, "caution": "The crystal's structure or ground state is in some doubt; see the notes after the results.", "values": {"gap_slope_with_pressure_meV_per_GPa": -34.0, "gap_slope_with_log_volume_eV": 1.83, "least_direct_gap_slope_with_log_volume_eV": 1.83, "hydrostatic_bulk_modulus_GPa": 53.7}, "structure": {"cell": {"a": 11.97, "b": 4.07, "c": 13.068}, "sites": [["Ca", "4c", 0.0692, 0.25, 0.1063], ["Ca", "4c", 0.2738, 0.25, 0.2881], ["Ca", "4c", 0.3549, 0.25, 0.0003], ["Ga", "4c", 0.0594, 0.25, 0.7024], ["P", "4c", 0.042, 0.25, 0.3503], ["P", "4c", 0.1005, 0.25, 0.8838], ["P", "4c", 0.2431, 0.25, 0.6251]], "relaxed_in": "r²SCAN", "starting_structure": "a calculated one from the Alexandria database"}, "ground_state": {"method": "r²SCAN", "program": "dft", "energy_above_hull_meV_per_atom": 0, "band_gap_eV": 0.93, "magnetic_order": "none"}, "notes_on_the_results": {"notes": ["With 2% less and more volume (steps of 0.02 in ln V), and the shape and atoms relaxed, the pressure changes by +1.13 and −1.02 GPa, which is a bulk modulus of 53.7 GPa. Each 1% of volume changes a by 0.40%, b by 0.22% and c by 0.38%.", "The r²SCAN gap changes by −38 meV when squeezed and by +36 meV when stretched, so dE/d ln V is 1.83 eV and dE/dP is −34.0 meV per GPa.", "The gap stays direct, so the least direct gap has nearly the same slope.", "The remaining notes are on the crystal's structure and ground state.", "Learned potentials relaxed some other structures of this formula and put them higher, and DFT didn't calculate them, so one may still be lower.", "At its size, the gap in r²SCAN is typically 20 to 40% too narrow, by our tests, and can be under half the real one."]}, "run_times": {"this_property": ["r²SCAN relaxation in a fixed cell, 6 runs (28 atoms, 84 k-points): from 27 s to 71 s (both of those: 3 steps) on 16 vCPUs, summing to 5.0 min.", "r²SCAN single point with band energies, 3 runs (28 atoms, 40 k-points, bands at 14 k-points): 13 to 15 s each on 16 vCPUs (AMD EPYC), summing to 41 s.", "Together these used 91 vCPU-minutes."]}}